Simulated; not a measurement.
{"property": "core-level binding energies and their shifts (XPS)", "surface": "hydroxylated monoclinic ZrO₂(-111), with 4.5 bridging OH per nm²", "species": "CCTBA (dicobalt hexacarbonyl tert-butylacetylene), after a reaction on the surface. 1 of its O is bonded to 1 Zr of the surface; 1 of its Co is bonded to 1 O of the surface. It has rearranged. Within the adsorbate 1 Co–C bond opened and 1 C–C and 1 Co–C bonds formed. Within the slab 1 Zr–O bond opened.", "structure_from": "r²SCAN+rVV10 in our DFT code relaxed it, after a search with a learned potential. That search was for the whole adsorbate and met this product on the way, so other products may lie lower, and the barrier to it wasn't calculated. In that functional it lies at -1.50 eV from the clean slab and the free adsorbate.", "series": ["Core levels of the products of the adsorption of CCTBA on hydroxylated crystalline oxides, changing the oxide", "Core levels of the products of the adsorption of CCTBA on monoclinic ZrO₂(-111), changing how the surface is ended"], "slab": "The slab was cut from the bulk crystal, with 3 trilayers, of which the lowest is held. Water was split on it, at places that were sought with the learned potential PET-MAD and ranked in r²SCAN+rVV10. Its back has the same ending, which is held too. Here its cell has 22 H, 84 O, 36 Zr, 12 C and 2 Co in all, on 1.33 nm², which makes 0.75 of the added species per nm². Every OH bridges two Zr, whereas half of those on the like face of HfO₂ are terminal, so the two differ in their sites as well as their cation.", "definition": "A binding energy is the energy that takes one electron out of that atom's core shell, with the other electrons relaxed and the nuclei held, as in the main line of an X-ray photoelectron spectrum (XPS). It counts from the clean face's vacuum level, with the substrate's own lines held where they are on the clean face, as spectra are aligned in practice. A measured spectrum counts from the sample's Fermi level, and so lies several eV lower, so it's the distances between the lines here, the substrate's included, that compare with one. A shift is this line less the other, so that a positive one is a higher binding energy. Its initial-state part is the change in the depth of the shell's Kohn–Sham level without a hole, and its final-state part is the rest, which is negative where the hole is better screened. Satellites, multiplets and vibrations are left out.", "method": "Plane-wave PAW DFT in VASP 6.6.1, in r²SCAN, HSE06 and PBEsol, all on that one structure, with a cutoff of 450 eV, real-space projectors, Gaussian smearing of 0.05 eV, the Γ point, and the Coulomb kernel cut off across the vacuum. The PAW files are H, O, Zr_sv, C and Co. Each energy is the difference of two self-consistent total energies, with and without the hole (ΔSCF). The hole is spherical and has no spin, and the rest of the core is frozen. The runs have no spin. The electron leaves the slab. Our own classical correction turns the thin slab, with a hole in every cell, into a thick solid with one hole. It treats the hole as a charge in a layered dielectric (after Komsa and Pasquarello, Phys. Rev. Lett. 110, 095505, 2013), whose permittivity is the slab's own answer to a field in r²SCAN. With a hole the bands' fillings are held, with few or no empty bands, so VASP's warnings of too few bands and of their order are expected. The energy is minimised until a step gains under 3 meV, or for at most 16 steps (twice, if those still gain over 30), in PBEsol from the ground state's orbitals, and then in each other functional from the last one's. That aims at the state which grows out of the ground state, though where the hole pulls an empty level down, electrons can drift into it. Charges are Bader's, from critic2, and count the hole's own. They're only a rough guide to a shift, since a hole makes its atom's basin swell, and the border between two atoms of one element moves easily. So a species' gain of Bader electrons overstates what the hole draws from the slab, most of all where its atom is bonded to the surface. A bond here is a distance within about 0.4 Å of the sum of two covalent radii.", "scale": "The calculation gives only differences, so each functional is made to match one measured line of each element, which no shift depends on: Co 2p3/2 at 778.06 eV from the Fermi level in CoTe₂ (as given by Shelke et al., 2025), with HSE06 made to match r²SCAN on CoCp(CO)2 gas instead; O 1s at 539.9 eV in H2O gas (as given by Ozaki et al., 2016); C 1s at 290.84 eV in CH4 gas (as given by Wang and Chong, 2025); Zr 3d5/2 at 178.8 eV from the Fermi level in zirconium (as given by the X-Ray Data Booklet), with HSE06 made to match r²SCAN on ZrCl4 gas instead. ", "known_errors": "Our lab check was on OH, water and small molecules on oxides, half of them on TiO₂. r²SCAN missed 14 measured shifts between two lines of one element in one sample by 0.30 eV on average, or 11% of their mean size (HSE06 by 0.31 eV and PBEsol by 0.29 eV), and by 1.1 at most, and had the right sign in 14 of the 14 of 0.2 eV or more. It missed 4 distances between lines of unlike elements by 0.34 eV on average, or 0.16% (HSE06 by 0.26 eV and PBEsol by 0.53 eV), and by 0.5 at most. That met our own marks. It had no case like this one, with such a species on this sort of substrate, so these values' errors may be larger. A transition metal's own line in a compound is less sure: r²SCAN missed 6 measured shifts of Ti, Cr, Fe and Co between gases by 0.45 eV on average, or 18% (HSE06 by 0.30 eV). The scale of Co and Zr is set in a metallic crystal, and carries over to other materials less well. On such scales r²SCAN's binding energies of gases were off from measurements by -0.1 to +0.1 eV for Sn, -1.2 to -0.3 eV for Ti, -1.1 to -0.3 eV for Cr, +0.3 to +0.4 eV for Fe and +0.2 to +0.9 eV for Co (at most 0.3%), and no other element was tested. A distance between such a line and another element's has that error too, and shifts between like compounds should be surer. On the molecules by which we chose the PAW files, r²SCAN's shifts differed on average from those of all-electron PySCF, whose whole core relaxes, by 0.04 eV for Co (5%; 2 molecules; 0.17 eV in the final-state part alone), 0.03 eV for O (2%; 8 molecules; 0.05 eV in the final-state part alone), 0.05 eV for C (1%; 10 molecules; 0.03 eV in the final-state part alone) and 0.05 eV for Zr (2%; 4 molecules; 0.05 eV in the final-state part alone). In tests on a few insulators and semiconductors, a line moved by 0.03 eV on average and 0.16 at most with the holes twice as far apart, at the same coverage (21 holes, in PBEsol); by 0.03 eV on average and 0.10 at most with a thicker slab (9 holes, in PBEsol); by 0.01 eV on average and 0.08 at most with a finer k-mesh (15 holes, in PBEsol); by 0.03 eV on average and 0.13 at most with a cutoff of 600 eV and exact projectors (9 holes, in r²SCAN). Between our thin slabs of one compound, the distance of the substrate's own lines from each other varies by up to about 0.4 eV (0.7 in SrTiO₃). No shift of a surface species from a free molecule was checked against measurements, and such a one also has the error of the face's vacuum level. The lines are for this coverage, and include the field of the species in the other cells. In three PBEsol tests outside metals, a quarter of the coverage moved a line by 0.14 to 0.37 eV, or 14 to 27% of the species' change to the vacuum level. A line also depends on its structure: bonds 0.02 Å shorter moved one molecule's Hf 4f by 0.22 eV.", "not_calculated": "The lines of 2 further sorts of atom in or beside the species.", "substrate": {"about": "Its own lines are of a hole on one atom near the clean slab's middle, which is only 5 Å under its outermost atoms, moved by their initial-state shifts to the mean of that element's atoms there.", "binding_energy_eV": {"Zr 3d5/2": {"r²SCAN": 186.1, "HSE06": 186.12, "PBEsol": 185.78}, "O 1s": {"r²SCAN": 534.66, "HSE06": 534.63, "PBEsol": 534.83}}, "standard_deviation_of_those_atoms'_levels_in_r²SCAN_eV": {"Zr": 0.05, "O": 0.22}, "electronic_permittivity_in_the_slab's_middle_in_r²SCAN": 4.9, "change_of_the_vacuum_level_from_the_clean_face's_in_r²SCAN_eV": -0.28}, "lines": [{"line": "Co 2p3/2", "atom": "Co1", "which_is": "Co in C12H10Co2O6, bonded to 4 C and Co, and to O of the surface", "atoms_like_it_with_itself": 1, "bond_lengths_ang": {"C": [1.74, 1.82, 1.93, 1.94], "Co": [2.43], "surface O": [2.02]}, "height_over_the_clean_face's_outermost_heavy_atom_ang": 1.7, "binding_energy_eV": {"r²SCAN": 786.06, "HSE06": 786.14, "PBEsol": 785.91}, "shifts": [{"from": "free CCTBA's Co bonded to 5 C and Co", "eV": {"r²SCAN": -0.81, "HSE06": -0.52, "PBEsol": -0.94}, "initial-state_part_in_r²SCAN_eV": -0.06, "final-state_part_in_r²SCAN_eV": -0.75}], "in_r²SCAN": {"bader_charge_without_and_with_the_hole_e": [0.75, 0.57], "species'_gain_of_bader_electrons_with_the_hole": 0.18, "correction_for_the_hole's_images_already_included_eV": 2.85}}, {"line": "O 1s", "atom": "O2", "which_is": "O in C12H10Co2O6, bonded to C, and to Zr of the surface", "atoms_like_it_with_itself": 1, "bond_lengths_ang": {"C": [1.24], "surface Zr": [2.2]}, "height_over_the_clean_face's_outermost_heavy_atom_ang": 0.8, "binding_energy_eV": {"r²SCAN": 536.35, "HSE06": 536.13, "PBEsol": 536.46}, "shifts": [{"from": "the substrate's own line", "eV": {"r²SCAN": 1.69, "HSE06": 1.5, "PBEsol": 1.63}, "initial-state_part_in_r²SCAN_eV": 1.31, "final-state_part_in_r²SCAN_eV": 0.38}, {"from": "free CCTBA's O bonded to C", "eV": {"r²SCAN": -3.17, "HSE06": -3.38, "PBEsol": -3.09}, "initial-state_part_in_r²SCAN_eV": -1.74, "final-state_part_in_r²SCAN_eV": -1.43}], "in_r²SCAN": {"bader_charge_without_and_with_the_hole_e": [-1.22, -0.76], "species'_gain_of_bader_electrons_with_the_hole": 0.17, "correction_for_the_hole's_images_already_included_eV": 2.78}}, {"line": "C 1s", "atom": "C3", "which_is": "C in C12H10Co2O6, bonded to O and Co", "atoms_like_it_with_itself": 5, "bond_lengths_ang": {"O": [1.15], "Co": [1.76]}, "height_over_the_clean_face's_outermost_heavy_atom_ang": 2.0, "doubt": "Its energy was slow to settle, probably as electrons drifted into a level that the hole pulls down. So every functional's value may include some or all of that transfer, and a measured line may be split, or lie higher. ", "binding_energy_eV": {"r²SCAN": 292.32, "HSE06": 292.66, "PBEsol": 292.33}, "shifts": [{"from": "free CCTBA's C bonded to O and Co (the mean of 6 such atoms, at 293.23 eV in r²SCAN, which lie from 293.15 to 293.38)", "eV": {"r²SCAN": -0.91, "HSE06": -0.93, "PBEsol": -0.91}, "initial-state_part_in_r²SCAN_eV": 0.33, "final-state_part_in_r²SCAN_eV": -1.24}], "in_r²SCAN": {"bader_charge_without_and_with_the_hole_e": [0.92, 0.32], "species'_gain_of_bader_electrons_with_the_hole": 0.15, "range_of_the_like_atoms'_initial-state_shifts_from_this_one_eV": [-0.17, 0.17], "correction_for_the_hole's_images_already_included_eV": 2.85}}, {"line": "Co 2p3/2", "atom": "Co4", "which_is": "Co in C12H10Co2O6, bonded to 6 C and Co", "atoms_like_it_with_itself": 1, "bond_lengths_ang": {"C": [1.76, 1.77, 1.78, 1.98, 2.11, 2.2], "Co": [2.43]}, "height_over_the_clean_face's_outermost_heavy_atom_ang": 2.8, "binding_energy_eV": {"r²SCAN": 786.0, "HSE06": 785.83, "PBEsol": 785.96}, "shifts": [{"from": "free CCTBA's Co bonded to 5 C and Co", "eV": {"r²SCAN": -0.87, "HSE06": -0.82, "PBEsol": -0.9}, "initial-state_part_in_r²SCAN_eV": 0.18, "final-state_part_in_r²SCAN_eV": -1.05}], "in_r²SCAN": {"bader_charge_without_and_with_the_hole_e": [0.57, 0.42], "species'_gain_of_bader_electrons_with_the_hole": 0.15, "correction_for_the_hole's_images_already_included_eV": 2.88}}, {"line": "O 1s", "atom": "O5", "which_is": "O in C12H10Co2O6, bonded to C", "atoms_like_it_with_itself": 5, "bond_lengths_ang": {"C": [1.15]}, "height_over_the_clean_face's_outermost_heavy_atom_ang": 1.3, "doubt": "Its energy was slow to settle, probably as electrons drifted into a level that the hole pulls down. So every functional's value may include some or all of that transfer, and a measured line may be split, or lie higher. ", "binding_energy_eV": {"r²SCAN": 538.77, "HSE06": 538.81, "PBEsol": 538.73}, "shifts": [{"from": "the substrate's own line", "eV": {"r²SCAN": 4.11, "HSE06": 4.17, "PBEsol": 3.9}, "initial-state_part_in_r²SCAN_eV": 3.37, "final-state_part_in_r²SCAN_eV": 0.74}, {"from": "free CCTBA's O bonded to C", "eV": {"r²SCAN": -0.75, "HSE06": -0.7, "PBEsol": -0.81}, "initial-state_part_in_r²SCAN_eV": 0.32, "final-state_part_in_r²SCAN_eV": -1.07}], "in_r²SCAN": {"bader_charge_without_and_with_the_hole_e": [-1.17, -0.71], "species'_gain_of_bader_electrons_with_the_hole": 0.12, "range_of_the_like_atoms'_initial-state_shifts_from_this_one_eV": [-0.38, 0.16], "correction_for_the_hole's_images_already_included_eV": 2.84}}, {"line": "C 1s", "atom": "C6", "which_is": "C in C12H10Co2O6, bonded to O, C and 2 Co", "atoms_like_it_with_itself": 1, "bond_lengths_ang": {"O": [1.24], "C": [1.43], "Co": [1.94, 2.2]}, "height_over_the_clean_face's_outermost_heavy_atom_ang": 1.7, "binding_energy_eV": {"r²SCAN": 291.17, "HSE06": 291.25, "PBEsol": 291.27}, "shifts": [{"from": "free CCTBA's C bonded to O and Co (the mean of 6 such atoms, at 293.23 eV in r²SCAN, which lie from 293.15 to 293.38)", "eV": {"r²SCAN": -2.06, "HSE06": -2.34, "PBEsol": -1.97}, "initial-state_part_in_r²SCAN_eV": -0.41, "final-state_part_in_r²SCAN_eV": -1.65}], "in_r²SCAN": {"bader_charge_without_and_with_the_hole_e": [0.67, -0.27], "species'_gain_of_bader_electrons_with_the_hole": 0.16, "correction_for_the_hole's_images_already_included_eV": 2.85}}, {"line": "C 1s", "atom": "C7", "which_is": "C in C12H10Co2O6, bonded to 3 C and Co", "atoms_like_it_with_itself": 1, "bond_lengths_ang": {"C": [1.42, 1.43, 1.51], "Co": [2.11]}, "height_over_the_clean_face's_outermost_heavy_atom_ang": 3.2, "binding_energy_eV": {"r²SCAN": 289.82, "HSE06": 289.81, "PBEsol": 289.96}, "shifts": [{"from": "free CCTBA's C bonded to 2 C and 2 Co", "eV": {"r²SCAN": -0.51, "HSE06": -0.47, "PBEsol": -0.6}, "initial-state_part_in_r²SCAN_eV": 0.07, "final-state_part_in_r²SCAN_eV": -0.58}], "in_r²SCAN": {"bader_charge_without_and_with_the_hole_e": [-0.07, -1.18], "species'_gain_of_bader_electrons_with_the_hole": 0.15, "correction_for_the_hole's_images_already_included_eV": 2.92}}, {"line": "C 1s", "atom": "C8", "which_is": "C in C12H10Co2O6, bonded to H, C and 2 Co", "atoms_like_it_with_itself": 1, "bond_lengths_ang": {"H": [1.09], "C": [1.42], "Co": [1.93, 1.98]}, "height_over_the_clean_face's_outermost_heavy_atom_ang": 3.5, "binding_energy_eV": {"r²SCAN": 289.56, "HSE06": 289.54, "PBEsol": 289.77}, "shifts": [{"from": "free CCTBA's C bonded to H, C and 2 Co", "eV": {"r²SCAN": -0.62, "HSE06": -0.58, "PBEsol": -0.61}, "initial-state_part_in_r²SCAN_eV": 0.46, "final-state_part_in_r²SCAN_eV": -1.08}], "in_r²SCAN": {"bader_charge_without_and_with_the_hole_e": [-0.3, -1.11], "species'_gain_of_bader_electrons_with_the_hole": 0.19, "correction_for_the_hole's_images_already_included_eV": 2.91}}, {"line": "Zr 3d5/2", "atom": "Zr9", "which_is": "surface Zr bonded to 6 O, and to O of the species", "atoms_like_it_with_itself": 1, "bond_lengths_ang": {"O": [2.05, 2.13, 2.13, 2.16, 2.23, 2.39], "species O": [2.2]}, "height_over_the_clean_face's_outermost_heavy_atom_ang": -1.3, "binding_energy_eV": {"r²SCAN": 186.2, "HSE06": 186.23, "PBEsol": 185.88}, "shifts": [{"from": "the substrate's own line", "eV": {"r²SCAN": 0.1, "HSE06": 0.11, "PBEsol": 0.09}, "initial-state_part_in_r²SCAN_eV": 0.14, "final-state_part_in_r²SCAN_eV": -0.04}], "in_r²SCAN": {"bader_charge_without_and_with_the_hole_e": [2.66, 2.69], "correction_for_the_hole's_images_already_included_eV": 2.55}}, {"line": "O 1s", "atom": "O10", "which_is": "surface O bonded to H and 2 Zr, and to Co of the species", "atoms_like_it_with_itself": 1, "bond_lengths_ang": {"H": [0.98], "Zr": [2.24, 2.39], "species Co": [2.02]}, "hydrogen_bonds": ["donated to O, 1.90 Å from the H"], "height_over_the_clean_face's_outermost_heavy_atom_ang": -0.3, "binding_energy_eV": {"r²SCAN": 536.37, "HSE06": 536.34, "PBEsol": 536.41}, "shifts": [{"from": "the substrate's own line", "eV": {"r²SCAN": 1.71, "HSE06": 1.71, "PBEsol": 1.58}, "initial-state_part_in_r²SCAN_eV": 1.16, "final-state_part_in_r²SCAN_eV": 0.55}], "in_r²SCAN": {"bader_charge_without_and_with_the_hole_e": [-1.3, -0.87], "correction_for_the_hole's_images_already_included_eV": 2.64}}, {"line": "O 1s", "atom": "O11", "which_is": "surface O bonded to H and Zr", "atoms_like_it_with_itself": 1, "bond_lengths_ang": {"H": [0.96], "Zr": [2.04]}, "hydrogen_bonds": ["accepted from O, 2.20 Å from the H"], "height_over_the_clean_face's_outermost_heavy_atom_ang": 0.4, "binding_energy_eV": {"r²SCAN": 535.23, "HSE06": 535.17, "PBEsol": 535.29}, "shifts": [{"from": "the substrate's own line", "eV": {"r²SCAN": 0.57, "HSE06": 0.53, "PBEsol": 0.46}, "initial-state_part_in_r²SCAN_eV": -0.39, "final-state_part_in_r²SCAN_eV": 0.96}], "in_r²SCAN": {"bader_charge_without_and_with_the_hole_e": [-1.27, -0.78], "correction_for_the_hole's_images_already_included_eV": 2.61}}], "agreement_of_the_functionals": {"shifts_whose_sign_they_agree_on": 12, "shifts_whose_sign_they_disagree_on": 0, "other_shifts_within_0.1_eV_of_zero_in_one_or_more": 1, "their_mean_span": "0.17 eV, or 12% of the shifts' mean size"}, "clean_face's_top_atoms'_binding_energies_in_r²SCAN_eV": ["O bonded to H and 2 Zr, 0.0 Å deep: 535.68", "O bonded to H and 2 Zr, 0.3 Å deep: 536.22", "Zr bonded to 7 O, 1.2 Å deep: 186.55", "O bonded to 3 Zr, 1.2 Å deep: 534.07", "Zr bonded to 6 O, 1.7 Å deep: 185.88", "O bonded to 4 Zr, 2.6 Å deep: 534.58", "Zr bonded to 7 O, 2.0 Å deep: 186.24", "O bonded to 3 Zr, 1.8 Å deep: 534.34", "O bonded to 3 Zr, 2.8 Å deep: 534.17"], "structure": {"about": "In Å, with z along the outward normal. The atoms with lines are numbered, and the rest of the species and the slab's nearest atoms follow.", "cell_ang": [[11.97, 0.0, 0.0], [-4.981, 11.115, 0.0], [0.0, 0.0, 27.0]], "atoms": ["Co1 0.00 0.00 0.00", "O2 -2.36 1.39 -0.90", "C3 1.53 1.91 0.25", "Co4 -0.01 2.19 1.06", "O5 -1.01 4.51 -0.42", "C6 -1.62 1.08 0.05", "C7 -1.76 1.10 1.47", "C8 -0.55 0.44 1.80", "Zr9 -1.86 1.34 -3.03", "O10 0.09 0.46 -1.96", "O11 -4.91 -0.62 -1.30", "C -2.64 1.58 3.77", "C -2.98 1.49 2.28", "C -4.02 0.38 2.03", "C -3.54 2.83 1.79", "C -0.62 3.61 0.17", "O 2.58 1.94 -0.21", "C 0.56 2.83 2.60", "O 0.95 3.25 3.59", "C -1.02 -1.40 -0.23", "O -1.67 -2.32 -0.41", "C 1.58 -0.77 0.48", "O 2.49 -1.22 0.99", "H -3.54 1.83 4.34", "H -1.89 2.35 3.96", "H -2.26 0.63 4.15", "H -3.65 -0.58 2.41", "H -4.94 0.62 2.56", "H -4.23 0.27 0.97", "H -2.84 3.64 1.99", "H -3.74 2.81 0.71", "H -4.47 3.05 2.31", "H -0.27 0.03 2.77", "H -5.76 -0.47 -0.88", "H 0.39 1.38 -1.98", "Zr -4.82 -0.24 -3.30", "O -0.71 0.57 -4.54", "O -3.62 1.38 -4.23", "O -2.69 -0.61 -2.83", "O -2.87 3.22 -2.70", "H -5.86 -2.58 -1.57", "O -0.29 2.91 -2.88", "Zr 1.04 -0.48 -3.76", "H 1.35 -2.06 -1.38", "O -6.83 -0.81 -3.22", "O -0.26 -2.01 -3.35", "O 2.76 -0.47 -2.59", "Zr -1.58 4.74 -3.31", "O 1.92 1.52 -4.06", "Zr -2.27 -2.62 -3.31", "O 1.81 -2.83 -1.71", "O -5.92 1.62 -3.15", "O 2.53 4.65 -1.70", "O -6.42 -3.26 -1.99", "O 3.65 3.02 -2.98", "O -4.39 -2.17 -4.05", "H -6.11 3.34 -1.43"]}, "run_times": ["the ground state of a slab in VASP, in PBEsol and then r²SCAN and then HSE06, with its answer to a field (156 atoms): 4,560 s on 16 vCPUs (Intel Xeon).", "a core hole of a slab in VASP, in PBEsol and then r²SCAN and then HSE06, 11 runs (156 atoms): 2,450 to 4,811 s each on 16 vCPUs (AMD EPYC, Intel Xeon)."]}